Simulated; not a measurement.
{"material": "Sb(0001) on Ga₂O₃(100) (β-gallia structure)", "family": "metal films on oxides and halides", "design": {"metal": "Sb(0001)", "substrate": "Ga2O3(100)"}, "interface": "Sb(0001) on Ga₂O₃(100) (β-gallia structure)", "metal_structure": "α-arsenic", "model": "A clean film on a clean face, at 0 K. It is strained to a common cell with at least six of its atoms to a layer, and never to a smaller one or a multiple of that, even where the two lattices match, so it usually meets the face at many different sites. The work of adhesion is the work to part them, or twice the metal's surface energy if that is less. The contact angle follows from it by the Young–Dupré equation.", "method": "r²SCAN+rVV10 with PAW, in the DFT code. The learned potential PET-MAD searched for the face's reconstruction and the film's placing, and DFT relaxed the lowest that it found, with the ceramic's lower half held and the film's outer layers rigid. There is no dipole correction. Each material's crystal, the ceramic's surface energy and the metal's were calculated once beforehand, and aren't among this design's timed runs. The crystals are from the DFT code, and a surface energy whose method isn't given above is from the DFT code.", "check_against_measurements": {"summary": "The work of adhesion was compared with published wetting, mostly read at second hand (Harding 1970, Ogino 1973, Li 1992, Gladkikh 2015, and others). Nearly all is of liquid drops, whose works were divided by 0.78, the median ratio of the liquids' measured tensions to the calculated surface energies. On 46 pairs, changes were 0.73 J/m² off, against 0.84 for predicting none, but changes of substrate alone were no better than predicting none, and Fe, Co and Ni on silica came out about 1 J/m² too low. So the least change is supported only for a change of metal. A single contact angle, fitted to all pairs, does better, at 0.60. Pairs that reacted in the laboratory were left out, though some are allowed here, such as Ti on MgO. The angle was not scored, and the height and the barrier are unchecked. Three pairs that were found later, on Y₂O₃ and BaTiO₃, were missed by 0.4 to 0.6 J/m², and leave those figures nearly as they are. Only 16 of the listed crystals were compared, so the rest are unchecked, as are films of Sb, Bi and compounds.", "properties": {"work of adhesion": {"bar": "missed, with an error in a change of 0.73 J/m² where at most 0.45 was allowed, and 73% of signs right where 80% were needed", "least_change_taken_as_resolved": "0.8 J/m²"}}, "failed": {"a work of adhesion's change between two substrates": "an error in a change of 0.68 J/m², against a bar of 0.45 and 0.60 for predicting no change"}}, "warnings": ["A barrier below about 1 eV may be no barrier at all, since r²SCAN's Fermi level stops near its own conduction edge, which lies up to 0.8 eV below HSE06's."], "work_of_adhesion_J_per_m2": 0.33, "work_to_part_J_per_m2": 0.33, "work_to_part_before_sides_relax_J_per_m2": 0.34, "work_to_part_by_PET_MAD_J_per_m2": 0.16, "given_back_as_sides_relax_J_per_m2": {"film": 0.0, "ceramic": 0.01}, "contact_angle_degrees": 85, "metal_surface_energy_J_per_m2": 0.3, "ceramic_surface_energy_mean_of_both_faces_J_per_m2": 0.88, "first_layer_above_highest_ceramic_atom_angstrom": 3.03, "first_layer_to_nearest_ceramic_atom": {"Sb–O": {"least_angstrom": 3.21, "mean_angstrom": 3.36, "film_atoms": 9, "film_atoms_near_the_least": 8, "near_means_within_angstrom": 0.35}, "Sb–Ga": {"least_angstrom": 3.25, "mean_angstrom": 3.77, "film_atoms": 9, "film_atoms_near_the_least": 3, "near_means_within_angstrom": 0.35}}, "in_the_top_angstrom_of_a_cell_of_the_bare_face": "2 O and 2 Ga", "area_angstrom2": 140.6, "film_principal_strains": [0.0306, -0.0658], "angle_as_laid_between_film_shortest_in_plane_bond_and_face_shortest_repeat_degrees": 0.0, "k_mesh": [3, 2, 1], "electron_barrier_with_HSE06_edges_eV": 0.67, "ceramic_HSE06_gap_on_its_mesh_eV": 4.28, "barrier_range_over_the_middle_atoms_eV": 0.57, "barrier_definition": "The bulk's HSE06 conduction edge, lined up on the electrostatic potential at the slab's middle atoms, less the slab's r²SCAN+rVV10 Fermi level. The range is the span of those atoms' line-ups. That span is between single sites of a thin, relaxed slab, and isn't the mean's error. In 173 test designs the innermost atoms alone moved the mean by at most about 0.25 eV.", "crystals": ["Ga₂O₃ is indexed in C2/m, with a = 12.210 Å, b = 3.032 Å, c = 5.794 Å, β = 103.8°, as DFT relaxed it.", "Sb is indexed in R-3m, with a = 4.328 Å, c = 11.344 Å, as DFT relaxed it. It started from the Crystallography Open Database's entry 9009655, which PET-MAD relaxed first."], "structure_relaxed_by_PET_MAD": {"cell_angstrom": [[-12.129, 0.0, 0.0], [-6.065, -11.588, 0.0], [0.0, 0.0, 33.653]], "elements": ["O", "O", "O", "O", "O", "O", "O", "O", "O", "O", "O", "O", "O", "O", "O", "O", "Ga", "Ga", "Ga", "Ga", "Ga", "Ga", "Ga", "Ga", "Ga", "Ga", "Ga", "Ga", "Ga", "Ga", "Ga", "Ga", "O", "O", "O", "O", "O", "O", "O", "O", "O", "O", "O", "O", "O", "O", "O", "O", "Ga", "Ga", "Ga", "Ga", "Ga", "Ga", "Ga", "Ga", "Ga", "Ga", "Ga", "Ga", "Ga", "Ga", "Ga", "Ga", "O", "O", "O", "O", "O", "O", "O", "O", "O", "O", "O", "O", "O", "O", "O", "O", "O", "O", "O", "O", "O", "O", "O", "O", "O", "O", "O", "O", "O", "O", "O", "O", "Ga", "Ga", "Ga", "Ga", "Ga", "Ga", "Ga", "Ga", "Ga", "Ga", "Ga", "Ga", "Ga", "Ga", "Ga", "Ga", "O", "O", "O", "O", "O", "O", "O", "O", "O", "O", "O", "O", "O", "O", "O", "O", "Ga", "Ga", "Ga", "Ga", "Ga", "Ga", "Ga", "Ga", "Ga", "Ga", "Ga", "Ga", "Ga", "Ga", "Ga", "Ga", "O", "O", "O", "O", "O", "O", "O", "O", "O", "O", "O", "O", "O", "O", "O", "O", "Sb", "Sb", "Sb", "Sb", "Sb", "Sb", "Sb", "Sb", "Sb", "Sb", "Sb", "Sb", "Sb", "Sb", "Sb", "Sb", "Sb", "Sb", "Sb", "Sb", "Sb", "Sb", "Sb", "Sb", "Sb", "Sb", "Sb", "Sb", "Sb", "Sb", "Sb", "Sb", "Sb", "Sb", "Sb", "Sb", "Sb", "Sb", "Sb", "Sb", "Sb", "Sb", "Sb", "Sb", "Sb", "Sb", "Sb", "Sb", "Sb", "Sb", "Sb", "Sb", "Sb", "Sb"], "positions_angstrom": [[-12.13, -0.172, 5.5], [-9.098, -0.172, 5.5], [-15.162, -5.966, 5.5], [-6.066, -0.172, 5.5], [-12.13, -5.966, 5.5], [-3.034, -0.172, 5.5], [-9.098, -5.966, 5.5], [-6.066, -5.966, 5.5], [-12.127, -2.681, 5.521], [-9.095, -2.681, 5.521], [-15.16, -8.475, 5.521], [-6.063, -2.681, 5.521], [-12.127, -8.475, 5.521], [-3.031, -2.681, 5.521], [-9.095, -8.475, 5.521], [-6.063, -8.475, 5.521], [-10.614, -1.424, 5.765], [-7.582, -1.424, 5.765], [-13.646, -7.218, 5.765], [-4.549, -1.424, 5.765], [-10.614, -7.218, 5.765], [-1.517, -1.424, 5.765], [-7.582, -7.218, 5.765], [-4.549, -7.218, 5.765], [-12.128, -4.329, 6.404], [-9.096, -4.329, 6.404], [-15.16, -10.123, 6.404], [-6.063, -4.329, 6.404], [-12.128, -10.123, 6.404], [-3.031, -4.329, 6.404], [-9.096, -10.123, 6.404], [-6.063, -10.123, 6.404], [-10.612, -4.338, 7.475], [-7.58, -4.338, 7.475], [-13.644, -10.132, 7.475], [-4.548, -4.338, 7.475], [-10.612, -10.132, 7.475], [-13.644, -4.338, 7.475], [-7.58, -10.132, 7.475], [-16.677, -10.132, 7.475], [-10.612, -1.391, 7.658], [-7.58, -1.391, 7.658], [-13.644, -7.186, 7.658], [-4.548, -1.391, 7.658], [-10.612, -7.186, 7.658], [-1.515, -1.391, 7.658], [-7.58, -7.186, 7.658], [-4.548, -7.186, 7.658], [-12.128, -1.428, 8.669], [-9.096, -1.428, 8.669], [-15.16, -7.222, 8.669], [-6.064, -1.428, 8.669], [-12.128, -7.222, 8.669], [-3.032, -1.428, 8.669], [-9.096, -7.222, 8.669], [-6.064, -7.222, 8.669], [-10.613, -4.239, 9.451], [-7.581, -4.239, 9.451], [-13.645, -10.033, 9.451], [-4.548, -4.239, 9.451], [-10.613, -10.033, 9.451], [-13.645, -4.239, 9.451], [-7.581, -10.033, 9.451], [-16.678, -10.033, 9.451], [-12.129, -3.031, 9.529], [-9.097, -3.031, 9.529], [-15.161, -8.825, 9.529], [-6.064, -3.031, 9.529], [-12.129, -8.825, 9.529], [-3.032, -3.031, 9.529], [-9.097, -8.825, 9.529], [-6.064, -8.825, 9.529], [-12.129, -5.636, 9.618], [-9.097, -5.636, 9.618], [-15.161, -11.43, 9.618], [-6.064, -5.636, 9.618], [-12.129, -11.43, 9.618], [-3.032, -5.636, 9.618], [-9.097, -11.43, 9.618], [-6.064, -11.43, 9.618], [-10.613, -4.463, 11.464], [-7.58, -4.462, 11.463], [-13.644, -10.248, 11.472], [-4.547, -4.462, 11.463], [-10.614, -10.249, 11.47], [-13.644, -4.463, 11.464], [-7.581, -10.253, 11.467], [-16.676, -10.252, 11.468], [-10.612, -1.238, 11.543], [-7.58, -1.236, 11.546], [-13.644, -7.042, 11.553], [-4.549, -1.236, 11.545], [-10.614, -7.041, 11.551], [-1.516, -1.238, 11.544], [-7.581, -7.037, 11.547], [-4.547, -7.038, 11.548], [-12.129, -0.039, 11.643], [-9.097, -0.036, 11.644], [-15.161, -5.838, 11.641], [-6.065, -0.035, 11.644], [-12.13, -5.839, 11.641], [-3.033, -0.037, 11.644], [-9.098, -5.838, 11.64], [-6.064, -5.837, 11.64], [-10.61, -2.855, 12.37], [-7.578, -2.854, 12.371], [-13.64, -8.651, 12.403], [-4.546, -2.854, 12.371], [-10.618, -8.651, 12.399], [-1.514, -2.856, 12.371], [-7.582, -8.65, 12.384], [-4.541, -8.65, 12.388], [-12.126, -2.886, 13.403], [-9.095, -2.889, 13.404], [-15.16, -8.683, 13.434], [-6.062, -2.892, 13.404], [-12.127, -8.682, 13.448], [-3.03, -2.888, 13.404], [-9.096, -8.684, 13.426], [-6.063, -8.685, 13.414], [-12.129, -5.744, 13.618], [-9.096, -5.74, 13.617], [-15.162, -11.53, 13.623], [-6.064, -5.737, 13.617], [-12.128, -11.526, 13.623], [-3.033, -5.742, 13.618], [-9.096, -11.532, 13.624], [-6.064, -11.536, 13.622], [-10.612, -5.757, 14.667], [-7.58, -5.753, 14.666], [-13.645, -11.537, 14.673], [-4.548, -5.753, 14.669], [-10.612, -11.538, 14.675], [-13.645, -5.758, 14.667], [-7.579, -11.543, 14.675], [-16.678, -11.542, 14.674], [-12.127, -2.858, 15.284], [-9.094, -2.863, 15.285], [-15.164, -8.654, 15.327], [-6.063, -2.866, 15.285], [-12.128, -8.652, 15.348], [-3.031, -2.86, 15.285], [-9.094, -8.654, 15.314], [-6.065, -8.655, 15.297], [-10.609, -1.601, 15.574], [-7.578, -1.604, 15.556], [-13.652, -7.386, 15.594], [-4.552, -1.603, 15.561], [-10.604, -7.387, 15.59], [-1.518, -1.6, 15.578], [-7.576, -7.39, 15.574], [-4.559, -7.39, 15.578], [-10.614, -4.115, 15.576], [-7.58, -4.12, 15.592], [-13.649, -9.917, 15.618], [-4.54, -4.118, 15.591], [-10.603, -9.916, 15.618], [-13.64, -4.113, 15.57], [-7.573, -9.913, 15.6], [-16.684, -9.915, 15.604], [-20.093, -8.608, 18.789], [-18.046, -4.707, 18.767], [-22.067, -12.45, 18.781], [-15.985, -8.604, 18.768], [-14.007, -4.729, 18.769], [-18.053, -12.421, 18.762], [-24.111, -8.589, 18.762], [-22.073, -4.724, 18.776], [-26.14, -12.458, 18.778], [-18.034, -7.247, 20.274], [-16.022, -3.38, 20.323], [-20.062, -11.112, 20.343], [-13.989, -7.249, 20.32], [-11.977, -3.371, 20.295], [-16.022, -11.108, 20.322], [-22.101, -7.245, 20.317], [-20.062, -3.379, 20.331], [-24.108, -11.109, 20.302], [-22.084, -9.588, 22.861], [-20.062, -5.726, 22.861], [-18.041, -1.863, 22.861], [-18.041, -9.588, 22.861], [-16.019, -5.726, 22.861], [-13.998, -1.863, 22.861], [-13.998, -9.588, 22.861], [-11.976, -5.726, 22.861], [-9.955, -1.863, 22.861], [-20.062, -8.301, 24.372], [-18.041, -4.438, 24.372], [-22.084, -12.164, 24.372], [-16.019, -8.301, 24.372], [-13.998, -4.438, 24.372], [-18.041, -12.164, 24.372], [-24.105, -8.301, 24.372], [-22.084, -4.438, 24.372], [-26.127, -12.164, 24.372], [-18.041, -7.013, 26.643], [-16.019, -3.15, 26.643], [-20.062, -10.876, 26.643], [-13.998, -7.013, 26.643], [-11.976, -3.15, 26.643], [-16.019, -10.876, 26.643], [-22.084, -7.013, 26.643], [-20.062, -3.15, 26.643], [-24.105, -10.876, 26.643], [-22.084, -9.588, 28.153], [-20.062, -5.726, 28.153], [-18.041, -1.863, 28.153], [-18.041, -9.588, 28.153], [-16.019, -5.726, 28.153], [-13.998, -1.863, 28.153], [-13.998, -9.588, 28.153], [-11.976, -5.726, 28.153], [-9.955, -1.863, 28.153]]}, "structure_relaxed_by_DFT": {"cell_angstrom": [[-12.129, 0.0, 0.0], [-6.065, -11.588, 0.0], [0.0, 0.0, 33.653]], "elements": ["O", "O", "O", "O", "O", "O", "O", "O", "O", "O", "O", "O", "O", "O", "O", "O", "Ga", "Ga", "Ga", "Ga", "Ga", "Ga", "Ga", "Ga", "Ga", "Ga", "Ga", "Ga", "Ga", "Ga", "Ga", "Ga", "O", "O", "O", "O", "O", "O", "O", "O", "O", "O", "O", "O", "O", "O", "O", "O", "Ga", "Ga", "Ga", "Ga", "Ga", "Ga", "Ga", "Ga", "Ga", "Ga", "Ga", "Ga", "Ga", "Ga", "Ga", "Ga", "O", "O", "O", "O", "O", "O", "O", "O", "O", "O", "O", "O", "O", "O", "O", "O", "O", "O", "O", "O", "O", "O", "O", "O", "O", "O", "O", "O", "O", "O", "O", "O", "Ga", "Ga", "Ga", "Ga", "Ga", "Ga", "Ga", "Ga", "Ga", "Ga", "Ga", "Ga", "Ga", "Ga", "Ga", "Ga", "O", "O", "O", "O", "O", "O", "O", "O", "O", "O", "O", "O", "O", "O", "O", "O", "Ga", "Ga", "Ga", "Ga", "Ga", "Ga", "Ga", "Ga", "Ga", "Ga", "Ga", "Ga", "Ga", "Ga", "Ga", "Ga", "O", "O", "O", "O", "O", "O", "O", "O", "O", "O", "O", "O", "O", "O", "O", "O", "Sb", "Sb", "Sb", "Sb", "Sb", "Sb", "Sb", "Sb", "Sb", "Sb", "Sb", "Sb", "Sb", "Sb", "Sb", "Sb", "Sb", "Sb", "Sb", "Sb", "Sb", "Sb", "Sb", "Sb", "Sb", "Sb", "Sb", "Sb", "Sb", "Sb", "Sb", "Sb", "Sb", "Sb", "Sb", "Sb", "Sb", "Sb", "Sb", "Sb", "Sb", "Sb", "Sb", "Sb", "Sb", "Sb", "Sb", "Sb", "Sb", "Sb", "Sb", "Sb", "Sb", "Sb"], "positions_angstrom": [[-12.13, -0.172, 5.5], [-9.098, -0.172, 5.5], [-15.162, -5.966, 5.5], [-6.066, -0.172, 5.5], [-12.13, -5.966, 5.5], [-3.034, -0.172, 5.5], [-9.098, -5.966, 5.5], [-6.066, -5.966, 5.5], [-12.127, -2.681, 5.521], [-9.095, -2.681, 5.521], [-15.16, -8.475, 5.521], [-6.063, -2.681, 5.521], [-12.127, -8.475, 5.521], [-3.031, -2.681, 5.521], [-9.095, -8.475, 5.521], [-6.063, -8.475, 5.521], [-10.614, -1.424, 5.765], [-7.582, -1.424, 5.765], [-13.646, -7.218, 5.765], [-4.549, -1.424, 5.765], [-10.614, -7.218, 5.765], [-1.517, -1.424, 5.765], [-7.582, -7.218, 5.765], [-4.549, -7.218, 5.765], [-12.128, -4.329, 6.404], [-9.096, -4.329, 6.404], [-15.16, -10.123, 6.404], [-6.063, -4.329, 6.404], [-12.128, -10.123, 6.404], [-3.031, -4.329, 6.404], [-9.096, -10.123, 6.404], [-6.063, -10.123, 6.404], [-10.612, -4.338, 7.475], [-7.58, -4.338, 7.475], [-13.644, -10.132, 7.475], [-4.548, -4.338, 7.475], [-10.612, -10.132, 7.475], [-13.644, -4.338, 7.475], [-7.58, -10.132, 7.475], [-16.677, -10.132, 7.475], [-10.612, -1.391, 7.658], [-7.58, -1.391, 7.658], [-13.644, -7.186, 7.658], [-4.548, -1.391, 7.658], [-10.612, -7.186, 7.658], [-1.515, -1.391, 7.658], [-7.58, -7.186, 7.658], [-4.548, -7.186, 7.658], [-12.128, -1.428, 8.669], [-9.096, -1.428, 8.669], [-15.16, -7.222, 8.669], [-6.064, -1.428, 8.669], [-12.128, -7.222, 8.669], [-3.032, -1.428, 8.669], [-9.096, -7.222, 8.669], [-6.064, -7.222, 8.669], [-10.613, -4.239, 9.451], [-7.581, -4.239, 9.451], [-13.645, -10.033, 9.451], [-4.548, -4.239, 9.451], [-10.613, -10.033, 9.451], [-13.645, -4.239, 9.451], [-7.581, -10.033, 9.451], [-16.678, -10.033, 9.451], [-12.129, -3.031, 9.529], [-9.097, -3.031, 9.529], [-15.161, -8.825, 9.529], [-6.064, -3.031, 9.529], [-12.129, -8.825, 9.529], [-3.032, -3.031, 9.529], [-9.097, -8.825, 9.529], [-6.064, -8.825, 9.529], [-12.129, -5.636, 9.618], [-9.097, -5.636, 9.618], [-15.161, -11.43, 9.618], [-6.064, -5.636, 9.618], [-12.129, -11.43, 9.618], [-3.032, -5.636, 9.618], [-9.097, -11.43, 9.618], [-6.064, -11.43, 9.618], [-10.614, -4.469, 11.442], [-7.581, -4.465, 11.44], [-13.643, -10.247, 11.457], [-4.547, -4.466, 11.44], [-10.616, -10.248, 11.455], [-13.644, -4.47, 11.442], [-7.583, -10.256, 11.448], [-16.674, -10.254, 11.45], [-10.61, -1.243, 11.504], [-7.579, -1.24, 11.51], [-13.644, -7.056, 11.529], [-4.551, -1.241, 11.508], [-10.615, -7.054, 11.526], [-1.518, -1.244, 11.503], [-7.582, -7.045, 11.514], [-4.546, -7.047, 11.517], [-12.129, -0.046, 11.635], [-9.095, -0.041, 11.638], [-15.159, -5.85, 11.634], [-6.065, -0.038, 11.639], [-12.13, -5.852, 11.635], [-3.034, -0.043, 11.637], [-9.099, -5.848, 11.633], [-6.064, -5.846, 11.632], [-10.612, -2.856, 12.348], [-7.58, -2.854, 12.35], [-13.638, -8.654, 12.415], [-4.549, -2.854, 12.349], [-10.624, -8.653, 12.406], [-1.516, -2.856, 12.348], [-7.587, -8.651, 12.373], [-4.536, -8.652, 12.381], [-12.129, -2.878, 13.365], [-9.097, -2.888, 13.368], [-15.163, -8.684, 13.427], [-6.064, -2.895, 13.368], [-12.128, -8.683, 13.45], [-3.032, -2.884, 13.367], [-9.095, -8.684, 13.41], [-6.064, -8.685, 13.384], [-12.129, -5.753, 13.582], [-9.096, -5.744, 13.579], [-15.162, -11.535, 13.587], [-6.064, -5.739, 13.577], [-12.128, -11.527, 13.589], [-3.032, -5.748, 13.58], [-9.097, -11.54, 13.586], [-6.064, -11.548, 13.583], [-10.612, -5.766, 14.639], [-7.58, -5.757, 14.638], [-13.646, -11.538, 14.649], [-4.549, -5.759, 14.638], [-10.612, -11.54, 14.649], [-13.646, -5.768, 14.64], [-7.58, -11.55, 14.645], [-16.679, -11.547, 14.647], [-12.129, -2.859, 15.251], [-9.096, -2.868, 15.254], [-15.168, -8.658, 15.337], [-6.064, -2.874, 15.255], [-12.127, -8.657, 15.373], [-3.032, -2.864, 15.253], [-9.089, -8.659, 15.311], [-6.066, -8.66, 15.272], [-10.603, -1.61, 15.517], [-7.574, -1.618, 15.484], [-13.656, -7.389, 15.552], [-4.559, -1.616, 15.494], [-10.594, -7.39, 15.545], [-1.522, -1.608, 15.522], [-7.569, -7.394, 15.518], [-4.566, -7.393, 15.524], [-10.624, -4.113, 15.504], [-7.588, -4.121, 15.531], [-13.655, -9.924, 15.58], [-4.536, -4.119, 15.525], [-10.595, -9.923, 15.574], [-13.638, -4.111, 15.496], [-7.569, -9.92, 15.54], [-16.696, -9.921, 15.55], [-20.106, -8.627, 18.636], [-18.056, -4.704, 18.592], [-22.058, -12.452, 18.61], [-15.972, -8.619, 18.624], [-14.023, -4.758, 18.616], [-18.054, -12.425, 18.594], [-24.123, -8.593, 18.62], [-22.06, -4.743, 18.61], [-26.152, -12.461, 18.619], [-18.038, -7.267, 20.093], [-16.027, -3.406, 20.157], [-20.06, -11.143, 20.19], [-13.993, -7.27, 20.184], [-11.977, -3.403, 20.114], [-16.028, -11.141, 20.172], [-22.099, -7.266, 20.165], [-20.062, -3.407, 20.177], [-24.104, -11.143, 20.133], [-22.085, -9.581, 22.58], [-20.064, -5.718, 22.58], [-18.042, -1.855, 22.58], [-18.042, -9.581, 22.58], [-16.021, -5.718, 22.58], [-13.999, -1.855, 22.58], [-13.999, -9.581, 22.58], [-11.978, -5.718, 22.58], [-9.956, -1.855, 22.58], [-20.064, -8.293, 24.091], [-18.042, -4.43, 24.091], [-22.085, -12.156, 24.091], [-16.021, -8.293, 24.091], [-13.999, -4.43, 24.091], [-18.042, -12.156, 24.091], [-24.107, -8.293, 24.091], [-22.085, -4.43, 24.091], [-26.128, -12.156, 24.091], [-18.042, -7.006, 26.362], [-16.02, -3.143, 26.362], [-20.064, -10.868, 26.362], [-13.999, -7.006, 26.362], [-11.978, -3.143, 26.362], [-16.02, -10.868, 26.362], [-22.085, -7.006, 26.362], [-20.064, -3.143, 26.362], [-24.107, -10.868, 26.362], [-22.085, -9.581, 27.872], [-20.064, -5.718, 27.872], [-18.042, -1.855, 27.872], [-18.042, -9.581, 27.872], [-16.021, -5.718, 27.872], [-13.999, -1.855, 27.872], [-13.999, -9.581, 27.872], [-11.978, -5.718, 27.872], [-9.956, -1.855, 27.872]]}, "run_times": ["search of a film's placings with PET-MAD (214 atoms): 94 s on 16 vCPUs (Intel Xeon).", "r²SCAN+rVV10 relaxation of a slab, 5 runs (54 to 214 atoms): 36 to 985 s each on 16 vCPUs (AMD EPYC, Intel Xeon).", "r²SCAN+rVV10 relaxation of a joined cell (214 atoms): 610 s on 32 vCPUs (Intel Xeon).", "r²SCAN+rVV10 relaxation of a bare slab, 2 runs (160 atoms): 161 to 191 s each on 32 vCPUs (Intel Xeon).", "r²SCAN+rVV10 relaxation of a bare film in the DFT code, 2 runs (54 atoms): 117 to 137 s each on 16 vCPUs (AMD EPYC).", "r²SCAN+rVV10 single point of a crystal (10 atoms): 9 s on 16 vCPUs (Intel Xeon).", "HSE06 single point of a crystal (10 atoms): 11 s on 16 vCPUs (AMD EPYC).", "r²SCAN+rVV10 single point of a joined cell (214 atoms): 130 s on 32 vCPUs (Intel Xeon)."]}